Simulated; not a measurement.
{"formula": "Y2CoAu", "space_group": "P4/mmm", "property": "magnetocrystalline anisotropy and orbital moments", "method": {"name": "r²SCAN with spin–orbit coupling, in the projected form, by second variation, summed by tetrahedra", "program": "dft", "known_error": "On 20 ferromagnetic metals in our tests, given their measured structures and orders, it had the measured easy direction for 16 and the anisotropy constant within a factor of two for 10, but another order can reverse its sign. r²SCAN has no unique form for spins that can tilt. On 60 random magnets with small cells, in the DFT code but with smearing, older PAW data and coarser k-meshes, the spin–orbit part in its multicollinear form, which we trust less, differed from the projected form's by a median of 21%, and had the other sign for 6. In the projected form, second variation came within 10% of self-consistent runs for 56 of the 58 of those that had both."}, "notes": ["With so heavy an element, second variation can be a third off a self-consistent result.", "The anisotropy is for 0 K, and includes the dipolar energy. We haven't tested the orbital moments against measurements.", "The remaining notes are on the crystal's structure and ground state.", "r²SCAN puts the magnetic metals Cr, Fe and Co too low in energy beside many of their compounds, so one that has been made can seem unstable, most of all where that element is among its competing phases.", "r²SCAN can give a metal moments that are too large, or that the real one lacks, and can choose the wrong order."], "caution": "The crystal's structure or ground state is in some doubt; see the notes after the results.", "structure": {"cell": {"a": 3.474, "c": 7.074}, "sites": [["Y", "2g", 0, 0, 0.2353], ["Co", "1c", 0.5, 0.5, 0], ["Au", "1d", 0.5, 0.5, 0.5]], "relaxed_in": "r²SCAN", "starting_structure": "a calculated one from the Alexandria database"}, "values": {"anisotropy_constant_MJ_per_m3": -1.0, "anisotropy_energy_meV_per_magnetic_atom": -0.53, "easy_plane_at_right_angles_to": "c", "direction_is_clear_of_the_k_point_error": true, "orbital_moments_μB": {"spins along c": {"Y": -0.008, "Co": 0.065}, "spins along [110]": {"Y": -0.002, "Co": 0.081}}}, "ground_state": {"method": "r²SCAN", "program": "dft", "energy_above_hull_meV_per_atom": 35, "magnetic_order": "antiferromagnetic"}, "notes_on_the_results": {"notes": ["In the calculated order, spins are parallel out to 6.95 Å, and opposed in all of the Co–Co pairs at 7.07 Å and in none at 7.77 Å. The real crystal's pattern can be another.", "Spin–orbit coupling is added to the collinear state by second variation. In r²SCAN the spin moments within atomic spheres are Y ±0.15, Co ±1.59 μB.", "The spins lie in the plane at right angles to c. Along c they cost 0.53 meV per magnetic atom more, so K = −1.00 MJ/m³, to within about 0.33 from the k-points and how they are summed.", "In meV per magnetic atom, the energy along [110] less that along c is made of −0.368 from spin–orbit coupling in second variation with smearing, −0.155 from removing the smearing and −0.009 from the dipolar fields between the atoms (without a sample's shape). Half the change in each element's spin–orbit energy is Y +0.242, Co −0.210, Au −0.535. That splits what two elements cause together equally between them, and would add up to the first part if second order were exact. Here the shares add up to −0.502, which is far from it, so they are at best a rough guide to which element causes the anisotropy.", "Orbital moments are means over a site's atoms, projected on orthogonalised (Löwdin) atomic orbitals, in second variation, and positive where parallel to the atom's spin.", "The dipolar part is summed over the spin density of the run without spin–orbit coupling. It leaves out each atom's field on itself, taking an atom to be all the points that lie nearest to it.", "In its projected form, r²SCAN sees the spin density only along the direction that is being tested, so a tilt of the spins away from that direction has no exchange field.", "The finest k-mesh has 9,801 points. The directions' energies are summed on it by tetrahedra, which have no smearing but converge more slowly with the k-mesh. The density, the spin and orbital moments and the elements' shares have a Gaussian smearing of 0.1 eV. The PAW data and the cutoff, of 561 eV, are the defaults of the DFT code.", "The remaining notes are on the crystal's structure and ground state.", "Against the structure on which the magnetic orders were first compared, the lowest one's relaxation strains the crystal by up to 1.9%."]}, "run_times": {"this_property": ["r²SCAN single point (8 atoms, 363 k-points, spin-polarised): 28 s on 4 vCPUs (Intel Xeon).", "NumPy and SciPy, dipolar sum over the spin density: 5 s on 4 vCPUs (Intel Xeon).", "r²SCAN single point with force-theorem magnetic anisotropy, continued from the converged state, 2 runs (8 atoms, 363 k-points, spin-polarised): 4.8 min (2,904-point k-mesh for the non-self-consistent bands) and 8.1 min (9,801-point k-mesh for the non-self-consistent bands) on 4 vCPUs (Intel Xeon).", "Together these used 54 vCPU-minutes."]}}